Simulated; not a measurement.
{"material": "β-Al₁.₅In₀.₂₅Ga₀.₂₅O₃/β-Al₀.₇₅Ga₁.₂₅O₃ on β-Ga₂O₃(−201)", "family": "junctions of β-Ga₂O₃'s alloys", "design": {"substrate": "beta-Ga2O3", "face": "-201", "first": "beta-Al1.5In0.25Ga0.25O3", "second": "beta-Al0.75Ga1.25O3"}, "junction": "β-Al₁.₅In₀.₂₅Ga₀.₂₅O₃/β-Al₀.₇₅Ga₁.₂₅O₃ on β-Ga₂O₃(−201)", "structure": "β-gallia", "substrate": "β-Ga₂O₃", "face": "(−201)", "method": {"program": "dft", "version": "0.2.0 for most permittivities and relaxations of superlattices", "settings": "PAW at 520 eV. Each layer is relaxed in r²SCAN as a strained bulk crystal. Its band edges are those of a dielectric-dependent hybrid, which is PBE0 with its share of exact exchange set once to the inverse of the layer's electronic permittivity in r²SCAN. r²SCAN adds the shifts from a finer k-mesh and from spin–orbit coupling. The potentials at the atoms of an r²SCAN superlattice line up the two layers, whose middles are held while the interfaces relax, and the barriers are the mean of its two interfaces'."}, "check_against_measurements": {"summary": "The barrier for electrons was compared with 10 measured junctions of β-(Al,Ga)₂O₃ on β-Ga₂O₃ (Bhuiyan et al., 2020, 2021 and 2023; Wakabayashi et al., 2018), each a valence offset from photoemission plus measured gaps, with up to 52% Al, which was rounded to eighths. Its mean error was 0.07 eV in a value and 0.12 eV in a change between two junctions, but nine of the ten come from one laboratory and are uncertain by 0.15 to 0.2 eV, and four are on (100), which isn't offered here since its calculated value depends by up to 0.2 eV on where the alloy's cell is cut. The barrier for holes, on which the type of alignment rests, failed its check, and the face's effect, alloys with In or more Al, other substrates and the gaps are unchecked.", "properties": {"barrier for electrons": {"bar": "met", "least_change_taken_as_resolved": "0.2 eV"}}, "failed": {"barrier for holes": "an error in a change of 0.133 eV, against a bar of 0.06 and 0.125 for predicting no change"}}, "warnings": "An alloy is one small ordered cell, the interfaces are undoped, and the atoms don't vibrate. Whether a layer could be grown, or would relax its strain, separate or take another structure, is untested.", "definitions": "The barrier for electrons is the second layer's conduction edge less the first's, and that for holes is the first's valence edge less the second's. Of the four methods, the last is the result, and the only one that the check against measurements speaks of. The substrate only sets the lattice in the plane. Strain is positive under tension, against a lattice that in an alloy is interpolated linearly between calculated ones.", "barriers_from_the_first_layer_into_the_second_eV": {"r²SCAN": {"electrons": -0.429, "holes": 0.107}, "HSE06": {"electrons": -0.366, "holes": 0.086}, "dielectric-dependent hybrid": {"electrons": -0.444, "holes": -0.078}, "that hybrid with spin–orbit coupling": {"electrons": -0.444, "holes": -0.078}}, "calculated_alignment": "between straddling and staggered, as one barrier is under 0.1 eV", "layers": [{"material": "β-Al₁.₅In₀.₂₅Ga₀.₂₅O₃", "is_an_ordered_model_of_an_alloy": true, "strains_along_the_cell_vectors_in_the_plane_percent": [1.06, 1.67], "principal_strains_in_the_plane_percent": [1.06, 1.67], "strain_along_the_growth_percent": -0.96, "mean_bonds_A": {"In–O": 2.138, "Al–O": 1.962, "Al–O in tetrahedra": 1.785, "Ga–O in tetrahedra": 1.833}, "electronic_permittivity_r2scan": 3.22, "share_of_exact_exchange": 0.311, "orbitals_of_the_edges_r2scan": {"valence": {"O 2p": 0.978, "Al 3p": 0.014}, "conduction": {"O 2s": 0.277, "O 2p": 0.114, "In 5s": 0.217, "Al 3s": 0.205, "Al 3p": 0.02, "Ga 4s": 0.161}}, "gap_eV": {"r²SCAN": 3.802, "HSE06": 4.886, "dielectric-dependent hybrid": 6.253, "that hybrid with spin–orbit coupling": 6.254}, "structure_before_relaxing_A": {"symbols": ["O", "O", "O", "O", "O", "O", "O", "O", "O", "O", "O", "O", "In", "Al", "Al", "Al", "Al", "Ga", "Al", "Al"], "cell": [[14.736743, 0.0, 0.0], [0.0, 3.039, 0.0], [3.350429, 0.0, 4.577417]], "positions": [[3.2765, 0.0, 0.9933], [10.644872, 1.5195, 0.9933], [13.042275, 0.0, 1.007032], [5.673904, 1.5195, 1.007032], [8.197289, 0.0, 1.213016], [15.56566, 1.5195, 1.213016], [9.889884, 0.0, 3.364402], [2.521513, 1.5195, 3.364402], [5.044898, 0.0, 3.570385], [12.413269, 1.5195, 3.570385], [14.810673, 0.0, 3.584118], [7.442301, 1.5195, 3.584118], [5.030595, 0.0, 0.027465], [12.398967, 1.5195, 0.027465], [13.056577, 0.0, 4.549953], [5.688206, 1.5195, 4.549953], [14.700352, 0.0, 1.762306], [7.33198, 1.5195, 1.762306], [3.386821, 0.0, 2.815112], [10.755193, 1.5195, 2.815112]]}, "structure_after_relaxing_A": {"symbols": ["O", "O", "O", "O", "O", "O", "O", "O", "O", "O", "O", "O", "In", "Al", "Al", "Al", "Al", "Ga", "Al", "Al"], "cell": [[14.736743, 0.0, 0.0], [0.0, 3.039, 0.0], [3.440935, 0.0, 4.570713]], "positions": [[3.084314, -0.0, 1.064401], [10.788732, 1.5195, 0.976415], [13.104851, 0.0, 0.944499], [5.784194, 1.5195, 1.119047], [8.404856, 0.0, 1.213363], [15.464205, 1.5195, 1.242349], [10.227265, 0.0, 3.27485], [2.532808, 1.5195, 3.361955], [4.88641, -0.0, 3.668594], [12.555547, 1.5195, 3.623515], [14.881573, 0.0, 3.546392], [7.290016, 1.5195, 3.538055], [5.007971, -0.0, -0.038452], [12.420616, 1.5195, -0.009741], [13.264248, 0.0, 4.544385], [5.58575, 1.5195, 4.584076], [14.69532, -0.0, 1.741834], [7.486355, 1.5195, 1.688648], [3.307536, -0.0, 2.854446], [11.004213, 1.5195, 2.7685]]}}, {"material": "β-Al₀.₇₅Ga₁.₂₅O₃", "is_an_ordered_model_of_an_alloy": true, "strains_along_the_cell_vectors_in_the_plane_percent": [1.42, 1.6], "principal_strains_in_the_plane_percent": [1.42, 1.6], "strain_along_the_growth_percent": -1.12, "mean_bonds_A": {"Al–O": 1.952, "Ga–O": 2.003, "Ga–O in tetrahedra": 1.851}, "electronic_permittivity_r2scan": 3.48, "share_of_exact_exchange": 0.288, "orbitals_of_the_edges_r2scan": {"valence": {"O 2p": 0.984, "Ga 3d": 0.01}, "conduction": {"O 2s": 0.306, "O 2p": 0.051, "Al 3s": 0.138, "Ga 4s": 0.497, "Ga 4p": 0.007}}, "gap_eV": {"r²SCAN": 3.48, "HSE06": 4.606, "dielectric-dependent hybrid": 5.731, "that hybrid with spin–orbit coupling": 5.731}, "structure_before_relaxing_A": {"symbols": ["O", "O", "O", "O", "O", "O", "O", "O", "O", "O", "O", "O", "Al", "Al", "Al", "Ga", "Ga", "Ga", "Ga", "Ga"], "cell": [[14.736743, 0.0, 0.0], [0.0, 3.039, 0.0], [3.354943, 0.0, 4.591424]], "positions": [[3.277479, 0.0, 0.996339], [10.645851, 1.5195, 0.996339], [13.043268, 0.0, 1.010113], [5.674897, 1.5195, 1.010113], [8.198485, 0.0, 1.216727], [15.566856, 1.5195, 1.216727], [9.893202, 0.0, 3.374697], [2.52483, 1.5195, 3.374697], [5.048419, 0.0, 3.581311], [12.41679, 1.5195, 3.581311], [14.814208, 0.0, 3.595085], [7.445836, 1.5195, 3.595085], [5.030622, 0.0, 0.027549], [12.398994, 1.5195, 0.027549], [13.061064, 0.0, 4.563876], [5.692693, 1.5195, 4.563876], [14.70209, 0.0, 1.767698], [7.333718, 1.5195, 1.767698], [3.389597, 0.0, 2.823726], [10.757969, 1.5195, 2.823726]]}, "structure_after_relaxing_A": {"symbols": ["O", "O", "O", "O", "O", "O", "O", "O", "O", "O", "O", "O", "Al", "Al", "Al", "Ga", "Ga", "Ga", "Ga", "Ga"], "cell": [[14.736743, 0.0, 0.0], [0.0, 3.039, 0.0], [3.445136, 0.0, 4.581232]], "positions": [[3.366894, 0.0, 0.989491], [10.685802, 1.5195, 0.977762], [13.026165, -0.0, 0.95332], [5.727219, 1.5195, 0.944212], [8.285823, -0.0, 1.168453], [15.57376, 1.5195, 1.206812], [9.942238, 0.0, 3.404323], [2.515341, 1.5195, 3.410379], [5.099283, 0.0, 3.573707], [12.503908, 1.5195, 3.625281], [14.843493, 0.0, 3.618085], [7.559053, 1.5195, 3.590447], [5.052019, 0.0, 0.01432], [12.354915, 1.5195, 0.018298], [13.170861, 0.0, 4.571819], [5.798531, 1.5195, 4.563366], [14.681985, -0.0, 1.752213], [7.394393, 1.5195, 1.723624], [3.406225, 0.0, 2.856964], [10.83089, 1.5195, 2.849446]]}}], "superlattice": {"thicknesses_A": {"β-Al₀.₇₅Ga₁.₂₅O₃": 13.7, "β-Al₁.₅In₀.₂₅Ga₀.₂₅O₃": 13.7}, "atoms_held": [1, 4, 7, 10, 13, 16, 19, 22, 25, 28, 31, 34, 37, 40, 43, 46, 49, 52, 55, 58, 61, 64, 67, 70, 73, 76, 79, 82, 85, 88, 91, 94, 97, 100, 103, 106, 109, 112, 115, 118], "structure_before_relaxing_A": {"symbols": ["O", "O", "O", "O", "O", "O", "O", "O", "O", "O", "O", "O", "O", "O", "O", "O", "O", "O", "O", "O", "O", "O", "O", "O", "O", "O", "O", "O", "O", "O", "O", "O", "O", "O", "O", "O", "Al", "Al", "Al", "Al", "Al", "Al", "Al", "Al", "Al", "Ga", "Ga", "Ga", "Ga", "Ga", "Ga", "Ga", "Ga", "Ga", "Ga", "Ga", "Ga", "Ga", "Ga", "Ga", "O", "O", "O", "O", "O", "O", "O", "O", "O", "O", "O", "O", "O", "O", "O", "O", "O", "O", "O", "O", "O", "O", "O", "O", "O", "O", "O", "O", "O", "O", "O", "O", "O", "O", "O", "O", "In", "In", "In", "Al", "Al", "Al", "Al", "Al", "Al", "Al", "Al", "Al", "Al", "Al", "Al", "Ga", "Ga", "Ga", "Al", "Al", "Al", "Al", "Al", "Al"], "cell": [[14.736743, 0.0, 0.0], [0.0, 3.039, 0.0], [5.92147, 0.0, 27.455835]], "positions": [[3.366894, 0.0, 0.989491], [6.81203, 0.0, 5.570723], [10.257166, 0.0, 10.151955], [10.685802, 1.5195, 0.977762], [14.130938, 1.5195, 5.558994], [2.839331, 1.5195, 10.140226], [13.026165, 0.0, 0.95332], [1.734558, 0.0, 5.534552], [5.179694, 0.0, 10.115784], [5.727219, 1.5195, 0.944212], [9.172355, 1.5195, 5.525444], [12.617491, 1.5195, 10.106676], [8.285823, 0.0, 1.168453], [11.730959, 0.0, 5.749685], [15.176095, 0.0, 10.330917], [0.837017, 1.5195, 1.206812], [4.282153, 1.5195, 5.788044], [7.727289, 1.5195, 10.369276], [9.942238, 0.0, 3.404323], [13.387374, 0.0, 7.985555], [16.83251, 0.0, 12.566787], [2.515341, 1.5195, 3.410379], [5.960477, 1.5195, 7.991611], [9.405613, 1.5195, 12.572843], [5.099283, 0.0, 3.573707], [8.544419, 0.0, 8.154939], [11.989555, 0.0, 12.736171], [12.503908, 1.5195, 3.625281], [15.949044, 1.5195, 8.206513], [4.657437, 1.5195, 12.787745], [14.843493, 0.0, 3.618085], [3.551886, 0.0, 8.199317], [6.997022, 0.0, 12.780549], [7.559053, 1.5195, 3.590447], [11.004189, 1.5195, 8.171679], [14.449325, 1.5195, 12.752911], [5.052019, 0.0, 0.01432], [8.497155, 0.0, 4.595552], [11.942291, 0.0, 9.176784], [12.354915, 1.5195, 0.018298], [1.063308, 1.5195, 4.59953], [4.508444, 1.5195, 9.180762], [13.170861, 0.0, 4.571819], [16.615997, 0.0, 9.153051], [5.32439, 0.0, 13.734283], [5.798531, 1.5195, 4.563366], [9.243667, 1.5195, 9.144598], [12.688803, 1.5195, 13.72583], [14.681985, 0.0, 1.752213], [3.390378, 0.0, 6.333445], [6.835514, 0.0, 10.914677], [7.394393, 1.5195, 1.723624], [10.839529, 1.5195, 6.304856], [14.284665, 1.5195, 10.886088], [3.406225, 0.0, 2.856964], [6.851361, 0.0, 7.438196], [10.296497, 0.0, 12.019428], [10.83089, 1.5195, 2.849446], [14.276026, 1.5195, 7.430678], [2.984419, 1.5195, 12.01191], [13.419722, 0.0, 14.808097], [16.860657, 0.0, 19.37881], [5.564849, 0.0, 23.949523], [6.387397, 1.5195, 14.720111], [9.828332, 1.5195, 19.290824], [13.269267, 1.5195, 23.861537], [8.703516, 0.0, 14.688195], [12.144451, 0.0, 19.258908], [15.585386, 0.0, 23.829621], [16.119602, 1.5195, 14.862743], [4.823794, 1.5195, 19.433456], [8.264729, 1.5195, 24.004169], [4.003521, 0.0, 14.957059], [7.444456, 0.0, 19.527772], [10.885391, 0.0, 24.098485], [11.06287, 1.5195, 14.986045], [14.503805, 1.5195, 19.556758], [17.94474, 1.5195, 24.127471], [5.82593, 0.0, 17.018546], [9.266865, 0.0, 21.589259], [12.7078, 0.0, 26.159972], [12.868216, 1.5195, 17.105651], [16.309151, 1.5195, 21.676364], [19.750086, 1.5195, 26.247077], [15.221818, 0.0, 17.41229], [18.662753, 0.0, 21.983003], [7.366945, 0.0, 26.553716], [8.154212, 1.5195, 17.367211], [11.595147, 1.5195, 21.937924], [15.036082, 1.5195, 26.508637], [10.480238, 0.0, 17.290088], [13.921173, 0.0, 21.860801], [17.362108, 0.0, 26.431514], [17.625424, 1.5195, 17.281751], [6.329616, 1.5195, 21.852464], [9.770551, 1.5195, 26.423177], [15.343379, 0.0, 13.705244], [4.047571, 0.0, 18.275957], [7.488506, 0.0, 22.84667], [8.019281, 1.5195, 13.733955], [11.460216, 1.5195, 18.304668], [14.901151, 1.5195, 22.875381], [8.862913, 0.0, 18.288081], [12.303848, 0.0, 22.858794], [15.744783, 0.0, 27.429507], [15.921158, 1.5195, 18.327772], [19.362093, 1.5195, 22.898485], [2.144815, 1.5195, 0.013363], [10.293985, 0.0, 15.48553], [13.73492, 0.0, 20.056243], [17.175855, 0.0, 24.626956], [17.821763, 1.5195, 15.432344], [6.525955, 1.5195, 20.003057], [9.96689, 1.5195, 24.57377], [13.642944, 0.0, 16.598142], [17.083879, 0.0, 21.168855], [5.788071, 0.0, 25.739568], [6.602878, 1.5195, 16.512196], [10.043813, 1.5195, 21.082909], [13.484748, 1.5195, 25.653622]]}, "structure_after_relaxing_A": {"symbols": ["O", "O", "O", "O", "O", "O", "O", "O", "O", "O", "O", "O", "O", "O", "O", "O", "O", "O", "O", "O", "O", "O", "O", "O", "O", "O", "O", "O", "O", "O", "O", "O", "O", "O", "O", "O", "Al", "Al", "Al", "Al", "Al", "Al", "Al", "Al", "Al", "Ga", "Ga", "Ga", "Ga", "Ga", "Ga", "Ga", "Ga", "Ga", "Ga", "Ga", "Ga", "Ga", "Ga", "Ga", "O", "O", "O", "O", "O", "O", "O", "O", "O", "O", "O", "O", "O", "O", "O", "O", "O", "O", "O", "O", "O", "O", "O", "O", "O", "O", "O", "O", "O", "O", "O", "O", "O", "O", "O", "O", "In", "In", "In", "Al", "Al", "Al", "Al", "Al", "Al", "Al", "Al", "Al", "Al", "Al", "Al", "Ga", "Ga", "Ga", "Al", "Al", "Al", "Al", "Al", "Al"], "cell": [[14.736743, 0.0, 0.0], [0.0, 3.039, 0.0], [5.92147, 0.0, 27.455835]], "positions": [[3.304633, -0.0, 0.939899], [6.81203, 0.0, 5.570723], [10.243637, -0.0, 10.137136], [10.686694, 1.5195, 0.939022], [14.130938, 1.5195, 5.558994], [2.853546, 1.5195, 10.097566], [13.042256, -0.0, 0.918775], [1.734558, 0.0, 5.534552], [5.164337, 0.0, 10.140108], [5.726318, 1.5195, 0.929476], [9.172355, 1.5195, 5.525444], [12.578735, 1.5195, 10.079846], [8.29119, 0.0, 1.170431], [11.730959, 0.0, 5.749685], [15.183133, 0.0, 10.351357], [0.88856, 1.5195, 1.191153], [4.282153, 1.5195, 5.788044], [7.711583, 1.5195, 10.358414], [9.942065, -0.0, 3.394726], [13.387374, 0.0, 7.985555], [17.083586, 0.0, 12.484578], [2.517953, 1.5195, 3.411641], [5.960477, 1.5195, 7.991611], [9.387074, 1.5195, 12.541205], [5.080078, -0.0, 3.555813], [8.544419, 0.0, 8.154939], [11.888899, -0.0, 12.801345], [12.490556, 1.5195, 3.61766], [15.949044, 1.5195, 8.206513], [4.800431, 1.5195, 12.823186], [14.839281, -0.0, 3.601415], [3.551886, 0.0, 8.199317], [7.068933, 0.0, 12.794243], [7.552033, 1.5195, 3.587328], [11.004189, 1.5195, 8.171679], [14.232073, 1.5195, 12.669168], [5.036082, -0.0, 0.009574], [8.497155, 0.0, 4.595552], [11.917015, -0.0, 9.146165], [12.361485, 1.5195, -0.022113], [1.063308, 1.5195, 4.59953], [4.507427, 1.5195, 9.149532], [13.1647, -0.0, 4.549301], [16.615997, 0.0, 9.153051], [5.445962, 0.0, 13.775593], [5.785502, 1.5195, 4.541447], [9.243667, 1.5195, 9.144598], [12.533531, 1.5195, 13.809978], [14.712652, 0.0, 1.717385], [3.390378, 0.0, 6.333445], [6.83663, 0.0, 10.932798], [7.39859, 1.5195, 1.715122], [10.839529, 1.5195, 6.304856], [14.240235, 1.5195, 10.815478], [3.383647, -0.0, 2.81063], [6.851361, 0.0, 7.438196], [10.259432, -0.0, 11.9973], [10.823382, 1.5195, 2.815043], [14.276026, 1.5195, 7.430678], [3.201669, 1.5195, 11.927113], [13.478319, 0.0, 14.857502], [16.860657, 0.0, 19.37881], [5.579467, 0.0, 23.964184], [6.388595, 1.5195, 14.763464], [9.828332, 1.5195, 19.290824], [13.249091, 1.5195, 23.906009], [8.690272, 0.0, 14.725305], [12.144451, 0.0, 19.258908], [15.596336, -0.0, 23.813005], [16.105475, 1.5195, 14.878504], [4.823794, 1.5195, 19.433456], [8.30602, 1.5195, 24.036376], [3.997341, 0.0, 14.964382], [7.444456, 0.0, 19.527772], [10.876946, -0.0, 24.060064], [11.016739, 1.5195, 15.017045], [14.503805, 1.5195, 19.556758], [17.95582, 1.5195, 24.136955], [5.83144, 0.0, 17.038763], [9.266865, 0.0, 21.589259], [12.464886, -0.0, 26.244152], [12.871516, 1.5195, 17.112101], [16.309151, 1.5195, 21.676364], [19.77406, 1.5195, 26.278672], [15.23896, 0.0, 17.433314], [18.662753, 0.0, 21.983003], [7.467398, 0.0, 26.502569], [8.169805, 1.5195, 17.375794], [11.595147, 1.5195, 21.937924], [14.89691, 1.5195, 26.485602], [10.486093, 0.0, 17.311157], [13.921173, 0.0, 21.860801], [17.296039, -0.0, 26.423315], [17.62884, 1.5195, 17.285983], [6.329616, 1.5195, 21.852464], [9.991381, 1.5195, 26.493274], [15.352502, 0.0, 13.696952], [4.047571, 0.0, 18.275957], [7.510288, 0.0, 22.878034], [8.018752, 1.5195, 13.776813], [11.460216, 1.5195, 18.304668], [14.899601, 1.5195, 22.903038], [8.869732, 0.0, 18.31348], [12.303848, 0.0, 22.858794], [15.625546, -0.0, 27.400268], [15.934281, 1.5195, 18.348795], [19.362093, 1.5195, 22.898485], [2.300743, 1.5195, -0.064508], [10.265247, 0.0, 15.526747], [13.73492, 0.0, 20.056243], [17.173183, -0.0, 24.617028], [17.806719, 1.5195, 15.437603], [6.525955, 1.5195, 20.003057], [10.017873, 1.5195, 24.629705], [13.665026, 0.0, 16.644261], [17.083879, 0.0, 21.168855], [5.829064, 0.0, 25.757756], [6.610177, 1.5195, 16.549598], [10.043813, 1.5195, 21.082909], [13.289212, 1.5195, 25.72638]]}}, "run_times": ["r²SCAN relaxation of a strained layer in the DFT code (20 atoms): 40 s on 16 vCPUs (AMD EPYC).", "r²SCAN bands and permittivity of a strained layer in the DFT code (20 atoms): 42 s on 16 vCPUs (AMD EPYC).", "r²SCAN, HSE06, dielectric-dependent hybrid and spin–orbit levels of a strained layer in the DFT code (20 atoms): 83 s on 16 vCPUs (AMD EPYC).", "r²SCAN relaxation of a strained layer in the DFT code (20 atoms): 46 s on 16 vCPUs (Intel Xeon).", "r²SCAN bands and permittivity of a strained layer in the DFT code (20 atoms): 166 s on 16 vCPUs (AMD EPYC).", "r²SCAN, HSE06, dielectric-dependent hybrid and spin–orbit levels of a strained layer in the DFT code (20 atoms): 38 s on 16 vCPUs (AMD EPYC).", "r²SCAN relaxation of the superlattice (120 atoms): 49 s on 16 vCPUs (AMD EPYC)."]}